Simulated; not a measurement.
{"formula": "V0.5Zr0.5N", "space_group": "Fm-3m", "property": "random alloy", "of": {"alloy": "V1-xZrxN", "x": 0.5}, "method": {"name": "r²SCAN on a special quasirandom cell of 64 atoms, at 0 K and without the entropy of mixing", "program": "The DFT code, and icet 4.0 for the arrangement", "known_error": "We have no test on such alloys, and in our tests on eight alloys of two metals, the mixing energy missed the measured or fitted one by 17 meV per atom on average, and by 48 in Cu–Au."}, "notes": ["The cell's spins were started in the antiferromagnetic order that was found for VN. No other start was tried, so a lower state may exist, and a real alloy's spins may be disordered. The mixing energy is taken from each end member's own lowest state, which for ZrN has no moments.", "In our tests on metals, r²SCAN made strong magnets' moments 14% too large on average, and gave moments to many that have no magnetic order, which can also shift a mixing energy.", "Without a U, r²SCAN's gap in a compound with moments on an open d shell can be several times too narrow, or missing.", "The distances are means over each shared site's 6 nearest atoms.", "The formation energy is relative to bcc V, ω-Zr (lower in r²SCAN than its usual form) and N₂ molecules.", "Our list of phases has no other structure of this formula, so none was compared."], "caution": "Some of these results are doubtful; see the notes after them.", "values": {"mixing_energy_meV_per_atom": 16.8, "interaction_parameter_eV_per_shared_site": 0.135, "formation_energy_eV_per_atom": -1.563, "net_spin_moment_μB_per_atom": 0.0, "mean_sizes_of_spin_moments_in_atomic_spheres_μB": {"V": 1.53}, "density_g_per_cm3": 6.52, "volume_Å3_per_atom": 10.83, "volume_above_vegards_law_percent": 4.0, "mean_nearest_neighbour_distances_Å": {"V–N": 2.2, "Zr–N": 2.23}}, "structure": {"cell": {"a": 4.425}, "sites": [[{"V": 0.5, "Zr": 0.5}, "4a", 0, 0, 0], ["N", "4b", 0.5, 0.5, 0.5]], "relaxed_in": "r²SCAN", "starting_structure": "one between the relaxed VN and ZrN, both begun in the structure of VN, which is a measured one from the Crystallography Open Database"}, "ground_state": {"method": "r²SCAN", "program": "dft", "energy_above_hull_meV_per_atom": 91}, "notes_on_the_results": {"notes": ["By a learned potential, VN would distort in this structure and gain 23 meV per atom. Its energy and volume leave that out, while the alloy's cell was free to distort, so the mixing energy may be too low, and the departure from Vegard's law may be the distortion's.", "Among measured and predicted phases the hull is of VN (P-6m2) and ZrN (P6_3/mmc), and lies 74 meV per atom below the end members in this structure, from which the mixing energy is taken.", "The mixing energy takes the end members on the cell's own k-points, and would be 16.3 meV per atom with them on their usual meshes. In our tests on small cells of metals, the k-points left errors of up to 4 meV per atom in the mixing energy.", "The structure is the supercell's average, in VN's symmetry, and the atoms lie up to 0.19 Å from its sites. A learned potential took the relaxation's first steps, and DFT finished it.", "The ZrN on the hull lies 16 meV per atom below a measured form, which is in space group Fm-3m (COD 1538058)."]}, "run_times": {"this_property": ["r²SCAN single point, 14 runs: from 1 s (2 atoms, 7×7×7 k-mesh, spin-polarised) to 51 s (4 atoms, 2,048 k-points, spin-polarised, light settings) on 4 vCPUs (AMD EPYC), summing to 2.5 min.", "r²SCAN single point, 5 runs (spin-polarised): from 15 s (8 atoms, 1,024 k-points, light settings) to 53 min (64 atoms, 150 k-points) on 16 vCPUs (AMD EPYC), summing to 56 min.", "r²SCAN relaxation, 8 runs: from 3 s (2 atoms, 15×15×15 k-mesh, 4 steps) to 36 s (2 atoms, 23×23×23 k-mesh, spin-polarised, 5 steps) on 4 vCPUs (AMD EPYC), summing to 2.4 min.", "r²SCAN relaxation, 7 runs (spin-polarised): from 12 s (8 atoms, 600 k-points, 6 steps) to 54 min (64 atoms, 72 k-points, 7 steps) on 16 vCPUs (AMD EPYC), summing to 59 min.", "r²SCAN relaxation, with its SCF unconverged (2 atoms, 17×17×17 k-mesh, spin-polarised, 4 steps): 34 s on 4 vCPUs (AMD EPYC).", "r²SCAN single point with band energies (4 atoms, 6,912 k-points, bands at 499 k-points, spin-polarised): 19 s on 16 vCPUs (Intel Xeon).", "r²SCAN single point with band energies (2 atoms, 12×12×12 k-mesh, bands at 256 k-points): 2 s on 4 vCPUs (AMD EPYC).", "The learned potential PET-MAD, first guess at the structure, which DFT may not use (2 atoms): 16 s on 4 vCPUs (Intel Xeon).", "The learned potential PET-OMat, relaxations of the shaken end members, with the choice of their supercell (64 atoms): 29 s on 4 vCPUs (Intel Xeon).", "icet and the learned potential PET-OMat, search for a special quasirandom structure, and its relaxation to start DFT from (64 atoms): 33 s on 4 vCPUs (Intel Xeon).", "r²SCAN relaxation, unconverged (64 atoms, 72 k-points, spin-polarised, 6 steps): 65 min on 16 vCPUs (AMD EPYC).", "Together these used 49 vCPU-hours.", "Its runs, timed or not, include those on its pure end members."]}}